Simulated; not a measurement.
{"formula": "CrSb3(PO4)6", "space_group": "R3", "property": "band gap and magnetic moments under pressure", "method": {"name": "r²SCAN+U (U = 1 eV on Cr), from cells of slightly less and more volume with the shape and atoms relaxed, at 0 K", "program": "dft", "known_error": "In our tests of r²SCAN on nine mostly stiff crystals without moments, the gap's dE/d ln V was on average 1.0 eV from the measured one and its dE/dP 7 meV per GPa, though a soft crystal's error per GPa can be many times that, and those tests say nothing of a magnet's slopes."}, "notes": ["The slopes leave out spin–orbit coupling, which can change them.", "The remaining notes are on the crystal's structure and ground state.", "In our tests on oxides, the gap in r²SCAN with a U missed measured ones by 0.5 eV on average, and was about as often too wide as too narrow.", "r²SCAN+U can choose the wrong magnetic order, or give one to a crystal that really has none."], "caution": "Some of these results are doubtful; see the notes after them.", "values": {"gap_slope_with_pressure_meV_per_GPa": null, "gap_slope_with_log_volume_eV": null, "least_direct_gap_slope_with_log_volume_eV": -4.88, "log_moment_slope_with_log_volume": 0.0, "hydrostatic_bulk_modulus_GPa": 72.4}, "structure": {"cell": {"a": 8.295, "c": 22.232}, "sites": [["Cr", "3a", 0, 0, 0.0054], ["Sb", "3a", 0, 0, 0.2145], ["Sb", "3a", 0, 0, 0.5], ["Sb", "3a", 0, 0, 0.7086], ["P", "9b", 0.0033, 0.2853, 0.1051], ["P", "9b", 0.0016, 0.7127, 0.6085], ["O", "9b", 0.0819, 0.22, 0.7594], ["O", "9b", -0.001, 0.8029, 0.5479], ["O", "9b", 0.0819, 0.2197, 0.0568], ["O", "9b", -0.0271, 0.8034, 0.2687], ["O", "9b", 0.1434, 0.4611, 0.8332], ["O", "9b", 0.1978, 0.7527, 0.3244], ["O", "9b", 0.1938, 0.7527, 0.6223], ["O", "9b", 0.1314, 0.4969, 0.114]], "relaxed_in": "r²SCAN+U (U = 1 eV on Cr)", "starting_structure": "a calculated one from the Materials Project"}, "ground_state": {"method": "r²SCAN+U", "program": "dft", "energy_above_hull_meV_per_atom": 0, "band_gap_eV": 2.78, "band_gap_with_spin_orbit_eV": 2.79, "magnetic_order": "ferromagnetic", "kind_of_order_is_decided_in_this_method": false}, "notes_on_the_results": {"notes": ["With 2% less and more volume (steps of 0.02 in ln V), and the shape and atoms relaxed, in the same magnetic order, the pressure changes by +1.49 and −1.41 GPa, which is a bulk modulus of 72.4 GPa. Each 1% of volume changes a by 0.36% and c by 0.28%.", "The r²SCAN+U gap changes by +87 meV when squeezed and by −96 meV when stretched. Those make no single slope, as the top of the valence bands moves to another k-point when stretched. The squeezed side alone gives a dE/d ln V of −4.34 eV and the stretched side −4.80, and neither counts as a result.", "The least direct gap changes by +93 meV when squeezed and by −102 meV when stretched, so its dE/d ln V is −4.88 eV and its dE/dP is 67.3 meV per GPa.", "The integral of the spin density's size, which is 0.09 μB per atom, changes by 0.00% when squeezed and by −0.02% when stretched, so d ln m/d ln V is 0.00. The net moment doesn't change.", "The remaining notes are on the crystal's structure and ground state.", "The crystal's relaxation moved far from the starting structure.", "The magnetic order is undecided, since the lowest states are too close to rank with confidence. The spins lie 8.3 Å or more apart and hardly couple, so they would be paramagnetic at all but the lowest temperatures."]}, "run_times": {"this_property": ["r²SCAN+U relaxation in a fixed cell, 5 runs (34 atoms, 98 k-points, spin-polarised): from 47 s (2 steps) to 1.7 min (6 steps) on 16 vCPUs (AMD EPYC), summing to 6.1 min.", "r²SCAN+U single point with band energies, 3 runs (34 atoms, 98 k-points, spin-polarised): from 38 s (bands at 17 k-points) to 51 s (bands at 33 k-points) on 16 vCPUs (AMD EPYC), summing to 2.2 min.", "Together these used 2.2 vCPU-hours."]}}